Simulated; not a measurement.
{"formula": "LiAlSi2O6·H2O", "space_group": "P1", "property": "effective masses", "method": {"name": "r²SCAN without spin–orbit coupling or phonons, as the bare bands' conductivity masses, averaged over each edge's carriers at 300 K", "program": "The DFT code and BoltzTraP2 26.3.1", "known_error": "We have no test on bands as narrow as its holes', whose masses depend strongly on the functional, and whose real carriers often hop as small polarons, while in our tests the electrons' masses of 12 semiconductors were 8% off HSE06's."}, "notes": ["A carrier's mass is the harmonic mean over directions.", "The distance to the next band is the least at one k-point, among the states within 0.1 eV of the edge.", "Coordinates of k are in the reciprocal axes of the conventional cell.", "The remaining notes are on the crystal's structure and ground state.", "The gap in r²SCAN is typically 20 to 30% too narrow, by our tests."], "caution": "The crystal's structure or ground state is in some doubt; see the notes after the results.", "structure": {"cell": {"a": 4.932, "b": 7.627, "c": 8.593, "alpha": 114.5, "beta": 90.02, "gamma": 90.13}, "sites": [["Li", "1a", 0, 0, 0], ["Li", "1a", 0.4977, 0.7185, 0.386], ["Al", "1a", 0.0086, 0.9348, 0.3195], ["Al", "1a", 0.496, 0.9648, 0.7994], ["H", "1a", 0.2962, 0.3791, 0.217], ["H", "1a", 0.4366, 0.3867, 0.379], ["H", "1a", 0.7936, 0.3356, 0.1704], ["H", "1a", 0.9391, 0.33, 0.0103], ["Si", "1a", 0.4286, 0.3851, 0.8073], ["Si", "1a", 0.5089, 0.8082, 0.0793], ["Si", "1a", 0.9305, 0.3687, 0.5957], ["Si", "1a", 0.9962, 0.7742, 0.5921], ["O", "1a", 0.0319, 0.1793, 0.4408], ["O", "1a", 0.1127, 0.4141, 0.7668], ["O", "1a", 0.3173, 0.8252, 0.6113], ["O", "1a", 0.3307, 0.8384, 0.2468], ["O", "1a", 0.3727, 0.9137, 0.9687], ["O", "1a", 0.457, 0.43, 0.2885], ["O", "1a", 0.4536, 0.2076, 0.858], ["O", "1a", 0.5337, 0.5772, 0.9658], ["O", "1a", 0.612, 0.3544, 0.64], ["O", "1a", 0.8112, 0.8936, 0.1378], ["O", "1a", 0.8403, 0.9011, 0.7698], ["O", "1a", 0.869, 0.8131, 0.4351], ["O", "1a", 0.9568, 0.2873, 0.1012], ["O", "1a", 0.9549, 0.5461, 0.54]], "relaxed_in": "r²SCAN", "starting_structure": "a measured one from the Crystallography Open Database"}, "values": {"electron_mass_mₑ": 0.53, "electron_masses_by_direction_mₑ": {"at 15° from [011]": 0.54, "across that direction": 0.52}, "electron_density_of_states_mass_mₑ": 0.52, "effective_density_of_conduction_states_at_300_K_per_cm3": 9.5e+18, "conduction_bottom_at": "Γ", "distance_to_the_next_conduction_band_eV": 2.34, "hole_mass_mₑ": 4.6, "hole_masses_by_direction_mₑ": {"at 10° from [011]": 2.7, "at 10° from the normal to the bc plane": 3.7, "at 5° from [01−1]": "over 50"}, "hole_density_of_states_mass_mₑ": 5.3, "effective_density_of_valence_states_at_300_K_per_cm3": 3.1e+20, "valence_top_at": "zone-boundary point k = (0, 0.5, −0.5)", "distance_to_the_next_valence_band_eV": 0.07}, "ground_state": {"method": "r²SCAN", "program": "dft", "energy_above_hull_meV_per_atom": 2, "magnetic_order": "none"}, "notes_on_the_results": {"notes": ["The remaining notes are on the crystal's structure and ground state.", "Learned potentials relaxed some other structures of this formula and put them higher, and DFT didn't calculate them, so one may still be lower."]}, "run_times": {"this_property": ["r²SCAN single point with band energies, 5 runs (26 atoms, 36 k-points): from 19 s to 28 s (both of those: bands at 320 k-points) on 16 vCPUs (AMD EPYC), summing to 2.1 min.", "BoltzTraP2, band interpolation and Boltzmann transport (26 atoms, 5 bands, 629 irreducible k-points): 10 s on 4 vCPUs (AMD EPYC).", "Together these used 34 vCPU-minutes."]}}